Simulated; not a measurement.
{"formula": "HgGeSe", "space_group": "Pmn2_1", "property": "piezoelectric response", "method": {"name": "r²SCAN+rVV10, from the Berry phases and stresses of strained cells, the Born charges and the vibrations at Γ, at 0 K, with the response to a field in r²SCAN", "program": "dft", "known_error": "In our tests of r²SCAN on three crystals like wurtzite, d₃₃ was 2 to 20% from the measured one, and a soft crystal's coefficients, or those whose electrons' and atoms' parts largely cancel, can be much further off."}, "notes": ["The coefficients are the independent ones of one domain, in Voigt's notation, with x along a and y in the plane of a and b. e is for a held strain, and d for a free crystal.", "The values leave out spin–orbit coupling."], "caution": "Some of these results are doubtful; see the notes after them.", "values": {"largest_longitudinal_e_C_per_m2": null, "largest_longitudinal_d_pC_per_N": null, "largest_shear_d_pC_per_N": null, "size_of_hydrostatic_d_pC_per_N": null, "largest_longitudinal_g_mV_m_per_N": null, "largest_thickness_coupling_k2_percent": null, "largest_shear_thickness_coupling_k2_percent": null, "largest_clamped_film_e31f_C_per_m2": null, "largest_harvesting_figure_GPa": null, "e_C_per_m2": null, "d_pC_per_N": null}, "structure": {"cell": {"a": 3.644, "b": 7.457, "c": 5.806}, "sites": [["Hg", "2a", 0, 0.0284, 0], ["Ge", "2a", 0, 0.6318, 0.353], ["Se", "2a", 0, 0.6026, 0.7954]], "relaxed_in": "r²SCAN+rVV10", "starting_structure": "a calculated one from the Alexandria database"}, "ground_state": {"method": "r²SCAN+rVV10", "program": "dft", "energy_above_hull_meV_per_atom": 83, "magnetic_order": "none"}, "notes_on_the_results": {"notes": ["No reliable coefficients were found. With the atoms free, the lowest eigenvalue of the elastic constants, which counts a shear's constant twice, is −2.4 GPa. That rests on the vibration at 28 cm⁻¹, a small error in which would change it greatly, so the calculation can't tell whether the crystal is mechanically stable. The lowest eigenvalue belongs to the strain ε₆, with x along a and y in the plane of a and b. What the strained cells gave in r²SCAN+rVV10 follows. Those numbers are for a cell that is held in this shape, and don't count as results. Elastic constants, with the atoms free and no field: C₁₁ = 47.0, C₁₂ = 18.3, C₁₃ = 19.3, C₂₂ = 27.6, C₂₃ = 16.5, C₃₃ = 45.3, C₄₄ = 6.0, C₅₅ = 14.4 and C₆₆ = −1.2 GPa. Piezoelectric stress coefficients, with x along a and y in the plane of a and b: e₁₅ = 0.21, e₂₄ = −0.05, e₃₁ = 0.15, e₃₂ = −0.44 and e₃₃ = 1.04 C/m².", "The lowest vibration at Γ, at 15 cm⁻¹, is too near zero to tell whether the crystal would distort.", "The remaining notes are on the crystal's structure and ground state.", "The crystal's relaxation moved far from the starting structure.", "Another structure of this formula, one from Alexandria in space group P2_1/m, lies 12 meV per atom below the crystal.", "In r²SCAN+rVV10, a gap as narrow as this crystal's is often half the real one, or less."]}, "run_times": {"this_property": ["r²SCAN+rVV10 finite-difference Γ-point phonons with their ground state (6 atoms, 144 k-points): 53 s on 16 vCPUs (AMD EPYC).", "r²SCAN DFPT permittivity and Born charges with their ground state (6 atoms, 144 k-points, 576-point k-mesh for the density and further k-points of its own for the field's response): 54 s on 16 vCPUs (AMD EPYC).", "r²SCAN+rVV10 single point with Berry-phase polarisation, 7 runs (6 atoms, 270 k-points): 54 to 77 s each on 4 vCPUs (AMD EPYC), summing to 8.1 min.", "Together these used 61 vCPU-minutes."]}}